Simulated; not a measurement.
{"formula": "MgAg7Al4", "space_group": "P-3m1", "property": "plasma frequency and Fermi velocity", "method": {"name": "r²SCAN", "program": "The DFT code and BoltzTraP2 26.3.1", "known_error": "In our tests on 28 metals, its plasma frequencies missed the measured ones by 13% in the median and were mostly too high, most of all in the magnets Fe and FeSn, at 1.7 and 2.6 times the measured."}, "notes": ["BoltzTraP2 interpolated the bands from 303 irreducible k-points. The sums over the Fermi surface are at 300 K, without spin–orbit coupling. The plasma frequency is Drude's, unscreened. All electrons are taken to have one mean free path λ, which isn't calculated. Correlations that make electrons heavier are left out."], "values": {"plasma_frequency_eV": 7.3, "rms_fermi_velocity_1e5_m_per_s": 13.1, "resistivity_times_mean_free_path_1e-16_ohm_m2": 12.3, "lowest_plasma_frequency_eV": 6.88, "highest_plasma_frequency_eV": 7.5, "resistivity_times_mean_free_path_along_best_axis_1e-16_ohm_m2": 11.6, "resistivity_times_mean_free_path_along_worst_axis_1e-16_ohm_m2": 14.1}, "structure": {"cell": {"a": 4.518, "c": 11.249}, "sites": [["Mg", "1a", 0, 0, 0], ["Ag", "1b", 0, 0, 0.5], ["Ag", "2c", 0, 0, 0.2444], ["Ag", "2d", "1/3", "2/3", 0.091], ["Ag", "2d", "1/3", "2/3", 0.3474], ["Al", "2d", "1/3", "2/3", 0.5877], ["Al", "2d", "1/3", "2/3", 0.8388]], "relaxed_in": "r²SCAN", "starting_structure": "a calculated one from the Alexandria database"}, "ground_state": {"method": "r²SCAN", "program": "dft", "energy_above_hull_meV_per_atom": 28, "magnetic_order": "none"}, "notes_on_the_results": {"notes": ["The plasma frequency is 7.50 eV in the ab plane and 6.88 along c, with a root mean square of 7.30. On their own k-mesh, these sums have 0.20 states per eV and atom at the Fermi level.", "The resistivity times λ is 11.6 × 10⁻¹⁶ Ω m² in the ab plane and 14.1 along c, with a harmonic mean of 12.3."]}, "run_times": {"this_property": ["r²SCAN single point with band energies (12 atoms, 243 k-points, bands at 54 k-points): 13 s on 4 vCPUs (AMD EPYC).", "r²SCAN single point with band energies, 4 runs (12 atoms, 243 k-points): from 8 s (bands at 303 k-points) to 20 s (bands at 320 k-points) on 16 vCPUs (AMD EPYC), summing to 56 s.", "BoltzTraP2, band interpolation and Boltzmann transport, 3 runs (12 atoms, 7 bands): from 15 s (54 irreducible k-points) to 26 s (303 irreducible k-points) on 4 vCPUs (AMD EPYC), summing to 58 s.", "Together these used 20 vCPU-minutes."]}}